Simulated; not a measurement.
{"formula": "Sc3AuAl3Sn2", "space_group": "P-62m", "property": "Mössbauer parameters", "of": {"nucleus": "119Sn"}, "method": {"name": "r²SCAN", "program": "dft", "known_error": "In our tests its isomer shifts missed 27 measured ones by 0.12 mm/s on average, and its splittings were typically a quarter off, and too large for tin(II)."}, "notes": ["The parameters are for atoms at rest. Velocities are for the γ ray of 23.87 keV. The splitting has the sign of eQVzz, for the excited level's tabulated quadrupole moment Q of −132 mb (Stone, IAEA, INDC(NDS)-0833, 2021).", "The isomer shift is against CaSnO₃ or SnO₂, from the density at the nucleus by a straight line that is fitted to the measured shifts of 27 sites. How well it ranks similar crystals hasn't been tested.", "Spin–orbit coupling is left out, which can move the gradients at and beside Au and Sn. In our tests it moved some heavy elements' by next to nothing, and Bi's in Bi₂Se₃ by over half."], "values": {"sites": {"Sn": {"isomer_shift_mm_per_s": 1.71, "quadrupole_splitting_mm_per_s": 0.92, "Vzz_1e21_V_per_m2": -11.1, "asymmetry": 0, "Vzz_axis": "along c"}}}, "structure": {"cell": {"a": 7.08, "c": 4.15}, "sites": [["Sc", "3f", 0.3986, 0, 0], ["Au", "1a", 0, 0, 0], ["Al", "3g", 0.7675, 0, 0.5], ["Sn", "2d", "1/3", "2/3", 0.5]], "relaxed_in": "r²SCAN", "starting_structure": "a calculated one from the Alexandria database"}, "ground_state": {"method": "r²SCAN", "program": "dft", "energy_above_hull_meV_per_atom": 59, "magnetic_order": "none"}, "notes_on_the_results": {"notes": ["By Löwdin's projections, Sn's valence shell holds 1.28 s and 3.22 p electrons, of which the p orbital along the axis of Vzz holds 1.21 electrons, and the two across it 1.00 each on average. These counts move charge from anions to cations, so they compare only between sites with like neighbours, and to about 0.03 electron. In our tests such counts followed large changes of a gradient, but not always those of about 10%. In a few test crystals an s electron was worth about +3.6 mm/s of shift, and a p electron −0.4."]}, "run_times": {"this_property": ["r²SCAN single point with electric field gradients (9 atoms, 2,880 k-points): 18 s on 16 vCPUs (AMD EPYC).", "r²SCAN single point with electric field gradients (9 atoms, 1,215 k-points): 31 s on 4 vCPUs (AMD EPYC).", "r²SCAN single point (9 atoms, 588 k-points): 28 s on 4 vCPUs (AMD EPYC).", "Together these used 8.7 vCPU-minutes."]}}